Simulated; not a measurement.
{"formula": "Ag2CuRhO4", "space_group": "P2/m", "property": "magnetic ground state among collinear orders", "method": {"name": "r²SCAN+U (U = 3 eV on Cu)", "program": "dft", "known_error": "It can choose the wrong order, or give one to a crystal that really has none, and on three antiferromagnets of divalent Cu in our tests, r²SCAN with a U made the strongest coupling 1.3 to 1.9 times the measured one. Its competing phases and elements may have used any of our builds. Put on one zero, their energies agreed within 0.13 meV per atom in nine of ten, but about one magnetic run in fifty ended in another state."}, "notes": ["The moments are spins alone, and a site's is that within a sphere whose radius is about 0.4 of its atom's shortest bond. That holds only a third to three quarters of a 4d or 5d ion's spin.", "A label such as O1 counts that element's sites, in the structure's order.", "The polarisation is averaged over about 0.1 eV."], "caution": "Some of these results are doubtful; see the notes after them.", "values": {"magnetic_order": "ferrimagnetic", "kind_of_order_is_decided_in_this_method": false, "net_moment_μB_per_formula_unit": 0.0, "site_moments_μB": {"Cu": 0.61, "Rh": -0.39, "O1": 0.08, "O2": -0.12}, "spin_polarisation_at_fermi_level_percent": 96, "list_of_orders": [{"order": "spins opposed in none of the Cu–Cu pairs at 3.00 Å, none of the Cu–Rh pairs at 3.10 Å and all at 6.40 Å", "energy_meV_per_magnetic_atom": -0.2}, {"order": "parallel spins", "energy_meV_per_magnetic_atom": 0}, {"order": "spins opposed in all of the Cu–Cu pairs at 3.00 Å, half of the Cu–Rh pairs at 3.10 Å and half at 6.40 Å", "energy_meV_per_magnetic_atom": 0.5}, {"order": "the ground state's order (spins opposed in none of the Cu–Cu pairs at 3.00 Å, all of the Cu–Rh pairs at 3.10 Å and all at 6.40 Å)", "energy_meV_per_magnetic_atom": 1.1}]}, "structure": {"cell": {"a": 5.439, "b": 2.992, "c": 6.519, "beta": 108.62}, "sites": [["Ag", "1a", 0, 0, 0], ["Ag", "1e", 0.5, 0.5, 0], ["Cu", "1f", 0, 0.5, 0.5], ["Rh", "1g", 0.5, 0, 0.5], ["O", "2m", 0.1135, 0, 0.349], ["O", "2n", 0.4485, 0.5, 0.6784]], "relaxed_in": "r²SCAN+U (U = 3 eV on Cu)", "starting_structure": "a calculated one, made by putting other elements into a structure from the Materials Project or the Crystallography Open Database and relaxing it with the learned potential PET-OMat"}, "ground_state": {"method": "r²SCAN+U", "program": "dft", "energy_above_hull_meV_per_atom": 0}, "notes_on_the_results": {"notes": ["By their coarse meshes of k-points, the list's energies can be several meV off.", "The magnetic order is undecided, since the lowest states are too close to rank with confidence. One of them has a net moment of 1.7 μB per formula unit, and the values are for another. Spins are parallel out to 2.99 Å, and opposed in all of the Cu–Rh pairs at 3.10 Å.", "This is the lowest state found from 14 collinear starts. The list's distances and energies, per Cu or Rh atom, are from rougher runs with fewer k-points, on the structure relaxed from parallel spins. With the two compared states relaxed and with the full k-points, this state lies 0.9 meV per Cu or Rh atom below parallel spins. The order that is lowest in the list has no final run to set against this one, so the pattern of the opposed spins is in doubt. The list leaves out further states, from +3.0 up.", "The electrons with a U may settle in several states, and this is the lowest that a search found in this cell.", "The spin of the negative moments has a gap of 0.79 eV, with the Fermi level within 0.05 eV of its lower edge.", "The crystal comes out as a metal with its U, which suits insulators: a U favours moments, and an order of charges or orbitals that would open a gap can be missed.", "The ground state leaves out spin–orbit coupling, which is strong on Rh, and can change or remove the moments, and with them the order and any gap."]}}